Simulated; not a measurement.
{"formula": "YScNi", "space_group": "C2/m", "property": "orbital make-up of the electronic states", "method": {"name": "r²SCAN, with Löwdin's projections of the states", "program": "our DFT code", "known_error": "In our tests on 61 crystals, our DFT code and VASP agreed within 0.05 eV on a centre and 1 point on a share nine times in ten, but another choice of orbitals often changes a share by 10 to 60% of itself, and typically moves a centre by 0.1 eV, or by 0.3 for an early metal's d and 0.7 for a metal's p."}, "notes": ["Our DFT code projects the states on free atoms' orbitals, made orthogonal by Löwdin's method, and our own script averages over energy, so counts and shares are approximate.", "A shell's centre is the mean energy of the middle 80% of its filled states, over all its element's atoms, and its marks are the means around their 10% and 90% points. Its count includes its share of the bonds, so a formally empty shell has one too.", "Energies are from the Fermi level, and states are counted down to −12 eV, or −17 for Y 4d and Sc 3d. A shell may have gaps between its marks, so its centre is a mean and needn't be a level. Weight in a distant band can pull a mark far out, and the centre too.", "Densities of states are of both spins, and are converged to about 5%, except beside narrow peaks and in dips. Those at the Fermi level are averaged over about 0.1 eV, so beside a steep edge they take in its tail.", "The rest of the states lies in shells that aren't named, such as most elements' outer s, or in no orbital, as between the atoms. Most metals' empty p shells aren't projected on, so their neighbours' counts and shares take in part of that weight.", "The d shells of Y and Sc are wide enough to take in part of the neighbours' states, so their weight in the filled states and at the Fermi level can be too high."], "caution": "The crystal's structure or ground state is in some doubt; see the notes after the results.", "structure": {"cell": {"a": 12.989, "b": 3.471, "c": 6.338, "beta": 111.11}, "sites": [["Y", "4i", 0.2125, 0, 0.2311], ["Sc", "4i", 0.4798, 0, 0.2475], ["Ni", "4i", 0.108, 0, 0.5635]], "relaxed_in": "r²SCAN", "starting_structure": "a calculated one from the Alexandria database"}, "values": {"filled_shells": {"Y 4d": {"electrons_per_atom": 2.2, "centre_eV": -1.51, "lower_mark_eV": -3.0, "upper_mark_eV": -0.2}, "Sc 3d": {"electrons_per_atom": 1.8, "centre_eV": -1.57, "lower_mark_eV": -3.1, "upper_mark_eV": -0.2}, "Ni 3d": {"electrons_per_atom": 8.9, "centre_eV": -2.12, "lower_mark_eV": -2.8, "upper_mark_eV": -1.4}}, "states_at_the_fermi_level_per_eV_per_atom": 0.81, "mean_states_per_eV_per_atom_in_ranges_from_the_fermi_level": {"−1.5 to 0 eV": 0.81, "−0.3 to 0 eV": 0.8, "0 to 0.3 eV": 0.95, "0 to 1.5 eV": 1.1}, "shares_at_the_fermi_level_percent": {"Y 4d": 36, "Sc 3d": 34, "Ni 3d": 10, "the rest": 20}, "states_at_the_fermi_level_per_eV_per_atom_of_its_element": {"Y 4d": 0.88, "Sc 3d": 0.82, "Ni 3d": 0.25}}, "ground_state": {"method": "r²SCAN", "program": "our DFT code", "energy_above_hull_meV_per_atom": 51, "magnetic_order": "ferromagnetic"}, "notes_on_the_results": {"notes": ["Within 1.5 eV of the Fermi level the density of states, per eV and atom and averaged over about 0.1 eV, is highest (1.59) at the upper end of that range. Within 1.5 eV of the Fermi level it is lowest (0.64) at −0.80 eV.", "The remaining notes are on the crystal's structure and ground state.", "Another structure of this formula, one from Alexandria in space group P2_1/m, lies 24 meV per atom below the crystal.", "DFT often gives a metal weak moments that the real one lacks, so this one's may not be real."]}, "run_times": {"this_property": ["Our DFT code, r²SCAN single point with density of states (6 atoms, 726 k-points, 4,400-point k-mesh for the density of states, spin-polarised): 2.6 min on 16 vCPUs (Intel Xeon)."]}}